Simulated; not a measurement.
{"formula": "MnGa4", "space_group": "Im-3m", "property": "dilute substitutional solute", "of": {"solute": "Si"}, "method": {"name": "r²SCAN supercell, relaxed in a fixed cell and corrected for its strain", "program": "dft", "known_error": "In pure non-magnetic metals, plain r²SCAN missed 22 measured heats of solution by 0.13 eV on average and up to 0.5, 32 changes of volume by 0.6 Å³ and up to 3.8, with transition metals' the worst, and 18 bindings with a vacancy by 0.07 eV and up to 0.2, and all three heats at saturation were 0.3 to 0.7 eV too high; no compound was checked; no magnet was checked in this functional."}, "notes": ["One atom of Si took the place of one of Ga or Mn in an antiferromagnetic supercell of 60 atoms that repeats every 9.6 Å, and the atoms were relaxed in the fixed cell. Each of two unlike sites was calculated.", "The remaining notes are on the crystal's structure and ground state.", "r²SCAN can give a metal moments that are too large, or that the real one lacks, and can choose the wrong order."], "structure": {"cell": {"a": 5.569}, "sites": [["Mn", "2a", 0, 0, 0], ["Ga", "8c", 0.25, 0.25, 0.25]], "relaxed_in": "r²SCAN", "starting_structure": "a calculated one from the Materials Project"}, "values": {"replaces": "Ga", "heat_of_solution_from_its_element_eV": 0.39, "chemical_potential_of_the_replaced_atom_for_that_heat_from_its_element_eV": -0.08, "heat_of_solution_at_saturation_eV": 0.47, "change_of_volume_Å3_per_solute_atom": -2.8}, "ground_state": {"method": "r²SCAN", "program": "dft", "energy_above_hull_meV_per_atom": 0, "magnetic_order": "antiferromagnetic"}, "notes_on_the_results": {"notes": ["Its heat of solution on Ga is 0.39 eV, counted from Si (space group Fd-3m). That is for the growth of the host that favours the solute most, with a chemical potential, counted from the element at 0 K, of −0.08 eV for Ga, in equilibrium with solid MnGa from the Materials Project. The heat would be 2.81 eV on Mn, in the growth that favours each. So those differences needn't be site preferences. The Si prefers the site of Ga to that of Mn by 2.73 eV where the host is grown poorest in Ga, and the site of Ga to that of Mn by 2.34 eV where it is poorest in Mn. At saturation the heat on Ga is 0.47 eV, with chemical potentials, counted from the elements at 0 K, of 0.00 eV for Si and 0.00 eV for Ga, in equilibrium with elemental Ga and solid Mn₄Si₇ from our own calculations. That heat depends on how stable solid Mn₄Si₇ really is, for which only a predicted structure was used. The higher the heat at saturation, the less dissolves.", "With the Si on Ga, relaxing moves the nearest atoms: 2 Mn by 0.07 Å inwards; 6 Ga by 0.04 Å inwards. The Si stays on the site, and as nearest neighbours has 2 Mn at 2.35 Å and 6 Ga at 2.75 Å. By the cell's stress and the host's bulk modulus, each atom of Si would shrink the crystal by 2.8 Å³, or 16% of a mean atom's volume. The Si has next to no moment.", "On Mn the Si would change the volume by +9.7 Å³, and has 8 Ga at 2.44 Å.", "No site between the atoms was calculated. Each cell was relaxed again after the Si had been pushed 0.3 Å off its place, so that no symmetry could hold it. That gained no more than 0.02 eV. A lower form may still have been missed. Zero-point motion and the entropy of vibrations are left out."]}, "run_times": {"this_property": ["Choice of a supercell: 3 s on 16 vCPUs (AMD EPYC).", "r²SCAN single point (10 atoms, 864 k-points, spin-polarised): 11 min on 4 vCPUs (Intel Xeon Platinum 8124M).", "r²SCAN single point, 4 runs (spin-polarised): from 84 s (10 atoms, 864 k-points) to 11 min (60 atoms, 144 k-points) on 16 vCPUs (AMD EPYC), summing to 18 min.", "r²SCAN relaxation in a fixed cell, 6 runs (60 atoms, 18 k-points, spin-polarised): from 62 s (4 steps) to 3.3 min (6 steps) on 16 vCPUs (AMD EPYC), summing to 13 min.", "Together these used 9.1 vCPU-hours.", "Its runs, timed or not, include those on the perfect crystal, but not any shared ones behind its elements' energies and its competing phases."]}}